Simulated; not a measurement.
{"formula": "Ra4YMn3O12", "space_group": "R-3m", "property": "electric field gradients and quadrupole couplings", "method": {"name": "r²SCAN+U (U = 1.7 eV on Mn)", "program": "dft", "known_error": "In our tests on 74 crystals, none a known magnet or with a U, 83 quadrupole couplings lay typically 10% from the measured ones, but small ones can be far off, and in four salts with nearly degenerate d orbitals Fe's Mössbauer splittings were mostly 1.6 to 3 times too large."}, "notes": ["The gradients are for atoms at rest. Vzz is the tensor's principal value of largest size. A coupling is the size of eQVzz/h, for the isotope's tabulated quadrupole moment Q (Stone, IAEA, INDC(NDS)-0833, 2021). A site's number counts its element's sites in the structure's order.", "We haven't compared a gradient at Ra1 and Ra2 with measurement, so the known error doesn't cover it.", "The gradients are those of the magnetic state, whose order, uneven filling of the orbitals or slight distortion can give a site a gradient or an asymmetry that the structure's symmetry forbids. Where it makes a site's atoms differ, the largest is given. An NQR line leaves out the hyperfine field of that order, which would split it.", "The values leave out spin–orbit coupling.", "The remaining notes are on the crystal's structure and ground state.", "Nearly all the compounds of Ra from which the hull is built are copies of like elements' compounds, so a missing competing phase is likelier than usual.", "r²SCAN+U can choose the wrong magnetic order, or give one to a crystal that really has none."], "caution": "The crystal's structure or ground state is in some doubt; see the notes after the results.", "values": {"sites": {"Ra1": {"Vzz_1e21_V_per_m2": 10.7, "asymmetry": 0.0}, "Ra2": {"Vzz_1e21_V_per_m2": 9.36, "asymmetry": 0.0}, "Y": {"Vzz_1e21_V_per_m2": 1.63, "asymmetry": 0.0}, "Mn1": {"Vzz_1e21_V_per_m2": -2.17, "asymmetry": 0.0, "Vzz_axis": "along c", "isotope": "55Mn", "quadrupole_coupling_size_MHz": 17.3, "highest_NQR_line_MHz": 5.2}, "Mn2": {"Vzz_1e21_V_per_m2": 0.09, "asymmetry": 0.0, "Vzz_axis": "along c", "isotope": "55Mn", "quadrupole_coupling_size_MHz": 0.754, "highest_NQR_line_MHz": 0.226}, "O1": {"Vzz_1e21_V_per_m2": -6.61, "asymmetry": 0.07, "isotope": "17O", "quadrupole_coupling_size_MHz": 4.09, "highest_NQR_line_MHz": 1.23}, "O2": {"Vzz_1e21_V_per_m2": 5.78, "asymmetry": 0.04, "isotope": "17O", "quadrupole_coupling_size_MHz": 3.58, "highest_NQR_line_MHz": 1.07}}}, "structure": {"cell": {"a": 5.904, "c": 28.729}, "sites": [["Ra", "6c", 0, 0, 0.1301], ["Ra", "6c", 0, 0, 0.2848], ["Y", "3a", 0, 0, 0], ["Mn", "3b", 0, 0, 0.5], ["Mn", "6c", 0, 0, 0.4109], ["O", "18h", 0.1425, 0.8575, 0.4579], ["O", "18h", 0.1543, 0.8457, 0.6223]], "relaxed_in": "r²SCAN+U (U = 1.7 eV on Mn)", "starting_structure": "a guess, made by putting other elements into another crystal's structure, with its cell estimated from like compounds, by learned potentials and a fit to DFT's volumes"}, "ground_state": {"method": "r²SCAN+U", "program": "dft", "energy_above_hull_meV_per_atom": 5, "magnetic_order": "ferromagnetic"}, "notes_on_the_results": {"notes": ["By Löwdin's projections, Mn1's d orbitals hold 5.03 electrons, and dxy + dx²−y² − (dxz + dyz)/2 − dz² is 0.00, with z along the axis of Vzz; Mn2's d orbitals hold 5.00 electrons, and dxy + dx²−y² − (dxz + dyz)/2 − dz² is −0.01, with z along the axis of Vzz. These counts move charge from anions to cations, so they compare only between sites with like neighbours, and to about 0.03 electron. A positive imbalance makes Vzz more positive, but uneven p orbitals, which aren't counted, often outweigh it.", "At Ra1, Ra2, Y, O1 and O2, a coarser mesh of k-points may change the gradient by up to a quarter, or by 0.04 × 10²¹ V/m² where it is small.", "The remaining notes are on the crystal's structure and ground state.", "The electrons with a U may settle in several states, and this is the lowest that a search found in this cell.", "The ground state's Fermi level lies about 0.2 eV below a gap of about 2.6 eV, with 1 hole between them for every 20 atoms. A functional without exact exchange, or a high symmetry, can spread out a carrier that the real crystal traps.", "The crystal comes out as a metal with its U, which suits insulators: a U favours moments, and an order of charges or orbitals that would open a gap can be missed."]}, "run_times": {"this_property": ["r²SCAN+U single point with electric field gradients, 2 runs (20 atoms, spin-polarised): 40 s (338 k-points) and 65 s (864 k-points) on 16 vCPUs (Intel Xeon).", "r²SCAN+U single point (20 atoms, 392 k-points, spin-polarised): 42 s on 16 vCPUs (Intel Xeon).", "Together these used 39 vCPU-minutes."]}}